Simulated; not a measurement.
{"formula": "LaTiSi2O7", "space_group": "C2", "property": "electric field gradients and quadrupole couplings", "method": {"name": "r²SCAN+U (U = 1.4 eV on Ti)", "program": "dft", "known_error": "In our tests on 74 crystals, none a known magnet or with a U, 83 quadrupole couplings lay typically 10% from the measured ones, but small ones can be far off, and in four salts with nearly degenerate d orbitals Fe's Mössbauer splittings were mostly 1.6 to 3 times too large."}, "notes": ["The gradients are for atoms at rest. Vzz is the tensor's principal value of largest size. A coupling is the size of eQVzz/h, for the isotope's tabulated quadrupole moment Q (Stone, IAEA, INDC(NDS)-0833, 2021). A site's number counts its element's sites in the structure's order.", "The gradients are those of the magnetic state, whose order, uneven filling of the orbitals or slight distortion can give a site a gradient or an asymmetry that the structure's symmetry forbids. Where it makes a site's atoms differ, the largest is given. An NQR line leaves out the hyperfine field of that order, which would split it.", "The remaining notes are on the crystal's structure and ground state.", "r²SCAN+U can choose the wrong magnetic order, or give one to a crystal that really has none.", "A U can give moments to a compound with one d electron that really has none, as it does the metal SrVO₃, and VO₂, whose ions really pair."], "caution": "Some of these results are doubtful; see the notes after them.", "values": {"sites": {"La": {"Vzz_1e21_V_per_m2": -22.9, "asymmetry": 0.94, "Vzz_axis": "at 60° to its shortest bond (to O)", "isotope": "139La", "quadrupole_coupling_size_MHz": 114, "highest_NQR_line_MHz": 22.1}, "Ti": {"Vzz_1e21_V_per_m2": 3.49, "asymmetry": 0.14, "isotope": "49Ti", "quadrupole_coupling_size_MHz": 20.9, "highest_NQR_line_MHz": 4.46}, "Si": {"Vzz_1e21_V_per_m2": -2.82, "asymmetry": 0.99}, "O1": {"Vzz_1e21_V_per_m2": 7.47, "asymmetry": 0.32, "isotope": "17O", "quadrupole_coupling_size_MHz": 4.63, "highest_NQR_line_MHz": 1.36}, "O2": {"Vzz_1e21_V_per_m2": 5.8, "asymmetry": 0.49, "isotope": "17O", "quadrupole_coupling_size_MHz": 3.59, "highest_NQR_line_MHz": 1.03}, "O3": {"Vzz_1e21_V_per_m2": 6.0, "asymmetry": 0.7, "isotope": "17O", "quadrupole_coupling_size_MHz": 3.72, "highest_NQR_line_MHz": 1.03}, "O4": {"Vzz_1e21_V_per_m2": 5.32, "asymmetry": 0.2, "isotope": "17O", "quadrupole_coupling_size_MHz": 3.29, "highest_NQR_line_MHz": 0.979}}}, "structure": {"cell": {"a": 6.865, "b": 8.676, "c": 4.66, "beta": 98.86}, "sites": [["La", "2a", 0, 0, 0], ["Ti", "2a", 0, 0.6053, 0], ["Si", "4c", 0.216, 0.2818, 0.422], ["O", "2b", 0, 0.2181, 0.5], ["O", "4c", 0.132, 0.7882, 0.2785], ["O", "4c", 0.1925, 0.4411, 0.2395], ["O", "4c", 0.2205, 0.6421, 0.7819]], "relaxed_in": "r²SCAN+U (U = 1.4 eV on Ti)", "starting_structure": "a calculated one from the Alexandria database"}, "ground_state": {"method": "r²SCAN+U", "program": "dft", "energy_above_hull_meV_per_atom": 28, "magnetic_order": "ferromagnetic", "kind_of_order_is_decided_in_this_method": false}, "notes_on_the_results": {"notes": ["Where the asymmetry is near 1, Vzz's sign and axis say little.", "The remaining notes are on the crystal's structure and ground state.", "The magnetic order is undecided, since the lowest states are too close to rank with confidence.", "The electrons with a U may settle in several states, and this is the lowest that a search found in this cell."]}, "run_times": {"this_property": ["r²SCAN+U single point with electric field gradients (11 atoms, 288 k-points, spin-polarised): 30 s on 16 vCPUs (AMD EPYC)."]}}